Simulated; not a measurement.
{"formula": "SrHgAl2Br8", "space_group": "R-3", "property": "refractive index and optical absorption", "method": {"name": "r²SCAN+rVV10 by independent particles, moved to HSE06's gap, without excitons, local fields, phonons or spin–orbit coupling", "program": "dft", "known_error": "In our tests on 54 crystals with direct gaps over 1.2 eV, it missed the refractive index measured below the gap by 3% on average, while Abbe numbers were about a quarter too high, and absorption near the edge was often only half the measured."}, "notes": ["If p, d or f levels of Hg form a band edge, spin–orbit coupling mixes them, which can brighten a weak or forbidden transition, though not one that parity forbids.", "The onsets share the error of HSE06's gap. In our tests on 150 semiconductors to which it gave 1 to 4 eV, HSE06 missed the measured gap by 0.3 eV on average, and was up to about 1 eV too narrow in ionic ones.", "Coordinates of k are in the reciprocal axes of the conventional cell.", "The remaining notes are on the crystal's structure and ground state.", "The gap of a halide in r²SCAN+rVV10 is typically 25 to 35% too narrow, by our tests."], "caution": "The crystal's structure or ground state is in some doubt; see the notes after the results.", "structure": {"cell": {"a": 6.864, "c": 29.109}, "sites": [["Sr", "3a", 0, 0, 0], ["Hg", "3b", 0, 0, 0.5], ["Al", "6c", 0, 0, 0.2431], ["Br", "6c", 0, 0, 0.1661], ["Br", "18f", 0.0023, 0.3669, 0.9397]], "relaxed_in": "r²SCAN+rVV10", "starting_structure": "a calculated one from the Alexandria database"}, "values": {"refractive_index_at_long_wavelengths": 1.84, "electronic_permittivity": 3.39, "refractive_index_at_589_nm": 1.89, "refractive_index_at_589_nm_by_polarisation": {"across c": 1.88, "along c": 1.9}, "birefringence_at_long_wavelengths": 0.017, "birefringence_at_589_nm": 0.021, "abbe_number": 27, "onset_of_direct_absorption_at_1_per_μm_eV": 4.08, "onset_above_band_gap_eV": 0.35, "onset_of_direct_absorption_at_10_per_μm_eV": 5.25, "direct_absorption_at_589_nm_per_μm": 0, "efficiency_of_an_ideal_solar_cell_0.5_μm_thick_by_direct_absorption_percent": 0.0}, "ground_state": {"method": "r²SCAN+rVV10", "program": "dft", "energy_above_hull_meV_per_atom": 66, "magnetic_order": "none"}, "notes_on_the_results": {"notes": ["Every transition is moved up by 0.38 eV, which makes the least direct gap 4.00 eV, as in HSE06. The band gap in HSE06 is 3.72 eV, and without phonons nothing is absorbed between the two.", "The transition across r²SCAN+rVV10's least direct gap, at the zone-boundary point k = (0, 0.5, 1), is forbidden or nearly so: its Kane energy 2|p|²/m is under 0.01 eV. The first transition at that point whose mean Kane energy is 1 eV or more lies 1.72 eV higher.", "The polarisations' onsets lie close together: their spread, from where one reaches 1 per μm to where all do, is 0.06 eV.", "Up to 11 eV, the mean ε₂, smoothed by 0.1 eV, has 5 peaks, of which the lowest in energy and the most prominent are 0.39 at 4.4 eV, 5.1 at 6.9 eV, 5.1 at 7.7 eV and 4.6 at 8.4 eV.", "The remaining notes are on the crystal's structure and ground state.", "The crystal's relaxation moved far from the starting structure.", "The crystal's strongest bonds, judged by their lengths, formed layers before its relaxation, and now form a three-dimensional network."]}, "run_times": {"this_property": ["HSE06 single point with band energies (12 atoms, 16 k-points, bands at 3 k-points): 22 s on 16 vCPUs (Intel Xeon).", "r²SCAN+rVV10 single point with independent-particle optics (12 atoms, 49 k-points, 120 bands, k·p interpolation between the k-points): 73 s on 4 vCPUs (Intel Xeon).", "r²SCAN+rVV10 single point with independent-particle optics (12 atoms, 49 k-points, 1 k-point for the optics, 38 empty bands): 47 s on 4 vCPUs (Intel Xeon).", "Together these used 14 vCPU-minutes."]}}